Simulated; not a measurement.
{"material": "amorphous Si₈₁B₁₉ oxynitride with 55% N", "family": "silicate glasses and oxynitrides", "design": {"base": "Si", "second": "B", "second_percent": 19, "third": null, "third_percent": 0, "fourth": null, "fourth_percent": 0, "nitrogen": 55}, "nominal_atomic_percent": {"B": 7.62, "N": 32.95, "O": 26.96, "Si": 32.48}, "method": "One cell of this glass, which learned potentials quenched from the melt and DFT then relaxed. One cell's values scatter about the glass's. Springs kept the hot anions from pairing. So fast a quench leaves more disorder than a real glass has, and the composition may really crystallise or unmix. VASP then calculated the cells in r²SCAN+rVV10 at one k-point, without spin. A cell counts as relaxed if no force is over 0.15 eV/Å. A learned potential proposes how the ions follow a strain or a field, and directions in which it slides are pinned. That can leave one cell's modulus a fifth too high. The moduli are Voigt's averages, an upper bound. Neighbours are counted within 1.32 times the cation's usual distance to its three nearest anions, and their means are over the cations. The mean bond length averages each kind of bond's median. The formation energy is from the elements' crystals and molecules, whose runs had their own cutoff and k-meshes, with no correction. The electrons' responses are plain r²SCAN's. The spectrum is of independent electrons on a finer mesh, with the empty bands raised by HSE06's shift. Tauc's line is fitted where α is 30,000 to 200,000 per cm, and no gap is given where it ends well below the cells' lowest transitions. The index is at 633 nm, from ε∞ in a finite field, with that spectrum's dispersion.", "check_against_measurements": {"summary": "Against measurements on dense films and bulk glasses of oxides and oxynitrides, this method's mean error, and its root-mean-square error in a change, were: density 1% low and 5% (45 cases); Young's modulus 18% low and 21% (29 cases); index 1% high and 3% (34 cases); dielectric constant κ 3% low and 37% (76 cases); Tauc gap 13% low and 23% (31 cases, and 1 with no value). Over amorphous materials of all sorts, they were 1% high and 2% for 50 bond lengths, and 1% high and 13% for 53 coordination numbers. No formation energy or thermal conductivity was compared.", "properties": {"density": {"bar": "met", "least_change_taken_as_resolved": "12%"}, "Young's modulus": {"bar": "missed, with an error in a change of 21% (23% among films), against a bar of 11% and 64% for predicting no change", "least_change_taken_as_resolved": "26%"}, "refractive index": {"bar": "missed, with an error in a change of 4.1% among films, against a bar of 3.5% and 19% for predicting no change", "least_change_taken_as_resolved": "7%"}, "dielectric constant κ": {"bar": "missed, with an error in a change of 37% (45% among films), against a bar of 15% and 90% for predicting no change", "least_change_taken_as_resolved": "57%"}, "Tauc gap": {"bar": "missed, with an error in a change of 23%, against a bar of 9% and 39% for predicting no change", "least_change_taken_as_resolved": "26%"}, "mean bond length": {"bar": "missed, with an error in a change of 2.7% among films, against a bar of 2% and 22% for predicting no change", "least_change_taken_as_resolved": "4%"}, "mean coordination number": {"bar": "missed, with an error in a change of 13% (15% among films), against a bar of 10% and 69% for predicting no change", "least_change_taken_as_resolved": "17%"}}}, "caution": "Some of these results are doubtful; see the notes after them.", "atoms_in_the_cell": {"B": 8, "N": 32, "O": 28, "Si": 32}, "density_g_per_cm3": 2.555, "youngs_modulus_gpa": 159.856, "mean_coordination": 3.8, "mean_bond_length_angstrom": 1.656, "formation_energy_ev_per_atom": -1.764, "bulk_modulus_gpa": 96.656, "shear_modulus_gpa": 65.282, "failures": [], "structure_from_the_learned_potential": {"cubic_cell_side_angstrom": 10.702, "positions_angstrom": {"B": [[4.547, 9.78, 3.81], [10.6, 3.81, 8.549], [1.117, 2.264, 1.966], [5.556, 9.999, 9.833], [0.071, 9.55, 8.104], [1.218, 7.53, 8.096], [1.215, 5.288, 6.941], [9.4, 9.423, 1.745]], "N": [[4.996, 0.367, 4.343], [8.739, 10.537, 2.423], [0.503, 9.442, 6.735], [1.817, 4.252, 6.079], [0.544, 2.603, 7.739], [0.809, 4.243, 9.681], [0.524, 1.543, 10.235], [10.038, 10.688, 8.64], [0.217, 1.49, 2.45], [10.109, 9.644, 0.499], [0.694, 8.521, 8.918], [5.55, 7.622, 7.312], [6.698, 3.798, 4.347], [4.18, 10.062, 2.415], [6.056, 10.005, 6.539], [1.655, 9.004, 4.631], [7.58, 1.061, 4.649], [4.769, 0.482, 8.939], [1.658, 6.527, 7.416], [9.006, 3.864, 8.72], [7.865, 6.028, 8.108], [2.705, 4.738, 3.231], [2.011, 3.037, 1.302], [5.963, 5.045, 9.326], [9.714, 7.51, 4.898], [7.494, 4.602, 0.525], [4.409, 8.604, 4.619], [5.752, 2.49, 10.608], [3.399, 9.908, 6.73], [8.618, 1.385, 0.338], [8.622, 5.565, 3.124], [8.561, 2.858, 2.583]], "O": [[6.358, 1.548, 2.291], [3.142, 2.708, 9.703], [10.617, 4.965, 7.467], [9.394, 8.147, 2.287], [4.533, 9.129, 10.406], [0.08, 6.986, 0.098], [2.991, 6.466, 5.136], [3.311, 2.053, 7.141], [7.194, 6.549, 5.116], [3.507, 0.726, 0.531], [8.168, 8.455, 6.906], [1.572, 1.102, 5.689], [6.21, 10.67, 0.262], [10.102, 4.688, 1.122], [1.997, 0.356, 8.427], [2.861, 7.421, 2.722], [7.518, 9.028, 4.37], [5.805, 4.866, 6.704], [1.971, 5.668, 0.901], [6.663, 9.35, 9.144], [4.151, 3.821, 5.117], [9.837, 10.171, 4.749], [4.538, 4.463, 1.167], [8.742, 4.612, 5.793], [2.056, 9.037, 0.6], [4.025, 2.377, 2.776], [5.851, 2.134, 6.3], [0.533, 6.376, 3.03]], "Si": [[9.331, 1.424, 1.971], [3.405, 3.698, 2.086], [0.63, 8.537, 10.647], [8.403, 10.366, 4.066], [6.111, 6.003, 7.84], [7.798, 5.13, 4.561], [7.305, 2.385, 3.586], [8.659, 4.432, 1.797], [5.61, 3.624, 5.713], [1.824, 2.535, 6.581], [4.318, 1.626, 10.102], [0.6, 1.162, 8.58], [2.911, 7.87, 4.288], [9.872, 0.421, 10.318], [1.882, 10.175, 5.965], [8.09, 7.88, 5.379], [7.762, 4.86, 9.485], [4.771, 0.962, 2.768], [2.937, 4.853, 4.919], [3.533, 9.781, 0.8], [0.012, 8.883, 5.213], [4.733, 8.89, 6.301], [2.01, 6.081, 2.454], [6.133, 0.688, 5.577], [5.779, 4.213, 0.113], [6.89, 1.363, 0.545], [3.523, 0.539, 7.82], [0.521, 5.416, 0.184], [9.735, 6.896, 3.266], [8.945, 4.934, 7.354], [1.627, 2.862, 10.336], [6.757, 8.89, 7.636]]}}, "structure_relaxed_by_dft": {"cubic_cell_side_angstrom": 10.694, "positions_angstrom": {"B": [[4.553, 9.773, 3.812], [10.6, 3.798, 8.539], [1.128, 2.231, 1.974], [5.546, 9.993, 9.834], [0.064, 9.535, 8.087], [1.225, 7.53, 8.088], [1.221, 5.302, 6.931], [9.376, 9.415, 1.741]], "N": [[5.006, 0.371, 4.344], [8.718, 10.525, 2.422], [0.516, 9.413, 6.727], [1.825, 4.256, 6.073], [0.546, 2.609, 7.723], [0.814, 4.247, 9.662], [0.517, 1.549, 10.21], [10.027, 10.677, 8.616], [0.225, 1.439, 2.422], [10.084, 9.637, 0.492], [0.68, 8.515, 8.913], [5.541, 7.622, 7.315], [6.693, 3.796, 4.347], [4.166, 10.061, 2.419], [6.057, 9.998, 6.541], [1.663, 8.994, 4.616], [7.585, 1.061, 4.656], [4.758, 0.481, 8.934], [1.688, 6.534, 7.406], [9.013, 3.878, 8.717], [7.845, 6.022, 8.119], [2.689, 4.733, 3.229], [2.0, 3.029, 1.303], [5.94, 5.063, 9.34], [9.708, 7.492, 4.898], [7.486, 4.593, 0.526], [4.425, 8.59, 4.611], [5.744, 2.493, 10.605], [3.403, 9.911, 6.71], [8.608, 1.378, 0.344], [8.618, 5.552, 3.123], [8.567, 2.855, 2.589]], "O": [[6.359, 1.551, 2.297], [3.141, 2.717, 9.697], [10.614, 4.984, 7.449], [9.38, 8.136, 2.281], [4.517, 9.12, 10.403], [0.066, 6.972, 0.105], [2.999, 6.464, 5.125], [3.313, 2.062, 7.126], [7.183, 6.546, 5.112], [3.488, 0.724, 0.526], [8.164, 8.436, 6.913], [1.574, 1.106, 5.669], [6.189, 10.666, 0.277], [10.097, 4.671, 1.116], [1.985, 0.356, 8.388], [2.884, 7.413, 2.707], [7.509, 9.021, 4.377], [5.806, 4.862, 6.712], [1.973, 5.66, 0.895], [6.666, 9.347, 9.147], [4.159, 3.829, 5.103], [9.827, 10.154, 4.748], [4.53, 4.458, 1.184], [8.726, 4.611, 5.802], [2.039, 9.02, 0.608], [4.008, 2.368, 2.784], [5.857, 2.139, 6.304], [0.54, 6.392, 3.026]], "Si": [[9.328, 1.417, 1.976], [3.39, 3.69, 2.089], [0.611, 8.524, 10.638], [8.392, 10.356, 4.063], [6.091, 6.006, 7.849], [7.788, 5.126, 4.563], [7.316, 2.386, 3.597], [8.656, 4.422, 1.796], [5.61, 3.627, 5.715], [1.824, 2.54, 6.563], [4.309, 1.627, 10.098], [0.591, 1.161, 8.556], [2.928, 7.868, 4.274], [9.859, 0.423, 10.295], [1.885, 10.167, 5.949], [8.085, 7.871, 5.378], [7.748, 4.845, 9.479], [4.768, 0.962, 2.771], [2.938, 4.852, 4.91], [3.514, 9.768, 0.811], [0.019, 8.867, 5.201], [4.731, 8.887, 6.292], [2.013, 6.082, 2.446], [6.139, 0.692, 5.583], [5.766, 4.217, 0.121], [6.884, 1.365, 0.546], [3.523, 0.546, 7.804], [0.52, 5.406, 0.18], [9.723, 6.889, 3.261], [8.95, 4.952, 7.359], [1.623, 2.866, 10.326], [6.752, 8.885, 7.636]]}}, "notes_on_the_results": {"known_limit": "Over the 6 cells of amorphous Si₈₁B₁₉ oxynitride with 55% N, 4 of the 46 B atoms have only two neighbours. The learned potential's fast quench often leaves such atoms, so boron's coordination here, and the properties that depend on it, needn't be a real glass's."}, "run_times": ["melt and quench on the learned potential PET-MAD-S 1.6 (with VASP's single points, to correct its pressure), 5 runs (97 to 102 atoms): 7,801 to 8,341 s each on 4 vCPUs (AMD EPYC).", "r²SCAN+rVV10 relaxation in VASP, 6 runs (97 to 102 atoms): 201 to 651 s each on 16 vCPUs (AMD EPYC, Intel Xeon).", "r²SCAN response to a field in VASP, 4 runs (97 to 102 atoms): 838 to 1,779 s each on 16 vCPUs (AMD EPYC).", "r²SCAN+rVV10 force constants in VASP, 4 runs (97 to 102 atoms): 229 to 517 s each on 16 vCPUs (AMD EPYC, Intel Xeon).", "r²SCAN+rVV10 elastic constants in VASP, 6 runs (97 to 102 atoms): 456 to 987 s each on 16 vCPUs (AMD EPYC, Intel Xeon).", "HSE06 levels in VASP, 4 runs (97 to 102 atoms): 104 to 179 s each on 16 vCPUs (AMD EPYC).", "r²SCAN optical spectrum in VASP, 4 runs (97 to 102 atoms): 259 to 570 s each on 16 vCPUs (AMD EPYC, Intel Xeon).", "melt and quench on the learned potential PET-MAD-S 1.6 (100 atoms): 8,391 s on 4 vCPUs (AMD EPYC)."]}